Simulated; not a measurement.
{"formula": "Cr2VS4", "space_group": "Cm", "property": "refractive index and optical absorption", "method": {"name": "r²SCAN by independent particles, moved to HSE06's gap, without excitons, local fields, phonons or spin–orbit coupling", "program": "dft", "known_error": "We have no test on magnets, and in our tests on 54 other crystals with direct gaps over 1.2 eV, it missed the refractive index measured below the gap by 3% on average."}, "notes": ["HSE06 can open a false gap in a magnetic chalcogenide, pnictide or intermetallic compound of V, Cr, Fe, Co or Ni that is really a metal, or make a real gap far too wide: in one of our tests three times the measured one.", "The onsets share the error of HSE06's gap. In our tests on 44 magnetic insulators of 3d metals, HSE06 missed the measured gap, mostly an edge of absorption, by 0.7 eV on average, and was usually too wide.", "The remaining notes are on the crystal's structure and ground state.", "r²SCAN can choose the wrong magnetic order, or give one to a crystal that really has none."], "caution": "Some of these results are doubtful; see the notes after them.", "values": {"refractive_index_at_long_wavelengths": 3.73, "electronic_permittivity": 13.9, "refractive_index_at_589_nm": 2.85, "refractive_index_at_589_nm_by_polarisation": {"at 41° from c": 2.67, "at 42° from b": 2.75, "nearly perpendicular to the bc plane": 3.12}, "birefringence_at_long_wavelengths": 0.278, "birefringence_at_589_nm": 0.456, "abbe_number": null, "onset_of_direct_absorption_at_1_per_μm_eV": 1.21, "onset_above_band_gap_eV": 0.16, "onset_of_direct_absorption_at_10_per_μm_eV": 1.28, "direct_absorption_at_589_nm_per_μm": 17, "efficiency_of_an_ideal_solar_cell_0.5_μm_thick_by_direct_absorption_percent": 27.5}, "structure": {"cell": {"a": 12.637, "b": 3.417, "c": 6.069, "beta": 117.85}, "sites": [["Cr", "2a", 0, 0, 0], ["Cr", "2a", 0.2648, 0, 0.2825], ["V", "2a", 0.5204, 0, 0.5614], ["S", "2a", 0.1377, 0, 0.8425], ["S", "2a", 0.3807, 0, 0.7339], ["S", "2a", 0.6302, 0, 0.3092], ["S", "2a", 0.8897, 0, 0.2449]], "relaxed_in": "r²SCAN", "starting_structure": "a calculated one from the Materials Project"}, "ground_state": {"method": "r²SCAN", "program": "dft", "energy_above_hull_meV_per_atom": 45, "magnetic_order": "antiferromagnetic"}, "notes_on_the_results": {"notes": ["Every transition is moved up by 0.76 eV, which makes the least direct gap 1.21 eV, as in HSE06. The band gap in HSE06 is 1.06 eV, and without phonons nothing is absorbed between the two.", "The transition across r²SCAN's least direct gap is weak: its Kane energy 2|p|²/m is 0.16 eV, as a mean over polarisations. No transition at that point up to 3.0 eV higher has a mean Kane energy of 1 eV. But absorption is strong just above that gap, so the transition across the least direct gap doesn't describe the edge.", "The polarisations' onsets lie close together: their spread, from where one reaches 1 per μm to where all do, is 0.04 eV.", "Up to 8 eV, the mean ε₂, smoothed by 0.1 eV, has peaks of 18 at 1.6 eV and 9.7 at 3.9 eV.", "Light of 589 nm lies above the direct gap, so the index there is the real part of a complex one, which we haven't tested and which can change fast with the wavelength. The mean index rises by 0.8685 from 656 to 486 nm, for an Abbe number of 2.1, which doesn't count, since the crystal absorbs at or near those wavelengths.", "Sunlight (AM1.5G) offers 45.4 mA/cm² above the band gap of 1.06 eV, of which a film 500 nm thick on a mirror, with no reflection at its front, absorbs 39.2 by direct transitions. With only the radiative loss of a perfect absorber with that gap, a film's efficiency would be 27.5%. That is as uncertain as the absorption near the edge.", "The shift exceeds the gap that it corrects, so the strength of the absorption near the edge is uncertain. Where that absorption is strong, the index is uncertain too, even at long wavelengths. In a magnet one shift for all transitions is crude, and those within an ion's own shell, which colour many such crystals, are missing. Its magnetic order, with its orbitals, has less symmetry than the given structure, and so adds to any difference between polarisations. Domains, or warmth, would average that part out.", "The remaining notes are on the crystal's structure and ground state.", "The crystal lies 45 meV per atom above another structure of this formula, one from the Materials Project in space group C2/m.", "In its magnetic order, a distortion strains the crystal by up to 0.4% and shifts atoms by up to 0.07 Å, which is averaged out in the structure that is given.", "Without a U, the gap in r²SCAN of a compound with moments on an open d shell can be several times too narrow."]}, "run_times": {"this_property": ["HSE06 single point with band energies (14 atoms, 48 k-points, bands at 12 k-points, spin-polarised): 59 s on 16 vCPUs (AMD EPYC).", "r²SCAN single point with independent-particle optics (14 atoms, 200 k-points, 143 bands, k·p interpolation between the k-points, spin-polarised): 1.9 min on 16 vCPUs (AMD EPYC).", "r²SCAN single point with independent-particle optics (14 atoms, 200 k-points, 1 k-point for the optics, 47 empty bands, spin-polarised): 56 s on 16 vCPUs (AMD EPYC).", "Together these used 61 vCPU-minutes."]}}